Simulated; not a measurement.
{"formula": "In3GaAs4", "space_group": "P-43m", "property": "point defect", "of": {"defect": "Mg on In's site"}, "method": {"name": "HSE06 supercell at one k-point, with the atoms held where r²SCAN+rVV10 left them after a search in PBEsol, and corrected for its size", "program": "VASP 6.6.1, with our DFT code for the band gap and the permittivities, and pydefect 0.10.1 for the correction", "known_error": "Only two deep acceptors' levels were checked, which were 0.06 and 0.13 eV deeper than measured."}, "notes": ["Only the nearest neighbours are listed, so longer bonds may be left out.", "A shallow level's depth isn't the hybrid's own, since the model takes its mass and permittivity from the study in r²SCAN."], "caution": "Some of these results are doubtful; see the notes after them.", "values": {"host_band_gap_eV": 0.58, "stable_charges": [0, -1], "transition_levels": [{"charges": "0/-1", "above_valence_band_eV": 0.03, "below_conduction_band_eV": 0.55, "kind": "shallow acceptor"}]}, "structure": {"cell": {"a": 5.973}, "sites": [["In", "3c", 0, 0.5, 0.5], ["Ga", "1a", 0, 0, 0], ["As", "4e", 0.2395, 0.2395, 0.2395]], "relaxed_in": "r²SCAN+rVV10", "starting_structure": "an ordered model of a disordered alloy, made by putting other elements into a structure from the Materials Project or the Crystallography Open Database and relaxing it with the learned potential PET-OMat"}, "ground_state": {"method": "r²SCAN+rVV10", "program": "our DFT code", "energy_above_hull_meV_per_atom": 15, "magnetic_order": "none"}, "notes_on_the_results": {"notes": ["Charges from +1 to −1 were calculated, in a supercell of 48 atoms whose images lie 10.3 Å apart. There, at one mean-value k-point, away from Γ, VASP relaxed seven defect structures with PBEsol, and then, with r²SCAN+rVV10, the best at each charge that the defect held. A relaxation stops, often at its first step in the second functional, once it is predicted to gain under 4 meV more in the first or 8 meV in the second, and that gain is counted. One that runs out of steps may have up to 50 meV left. The size correction (after Kumagai and Oba) uses a static permittivity of 14.5, from our DFT code's perturbation theory with r²SCAN. That functional gives this crystal a direct gap of only 0.28 eV, so the permittivity is a rough one, from a coarse k-mesh that avoids the points of high symmetry.", "VASP then ran HSE06 on two of the defect's structures and on the perfect cell, with the atoms held. Those are the states that were stable in r²SCAN or might become so, and the hybrid hasn't tested any other charge. The valence-band top is the perfect cell's highest level, moved by r²SCAN's step from its k-point to the true top, and the gap of 0.6 eV is HSE06's by our DFT code.", "As the Fermi level rises through the gap, the defect's charge goes from 0 to −1. (0/−1) is shallow: no deeper state of its hole was found, and a hydrogen-like model with a calculated band mass of 0.42 free-electron masses binds it by roughly 0.027 eV. No positive state was found to be stable in the gap.", "Counting from the valence-band top, the study from r²SCAN+rVV10's energies, in the same gap, has (0/−1) shallow, about 0.027 eV from the valence-band top by a hydrogen-like model.", "At a charge of −1, it has 4 As at 2.56 Å, where In had 4 As at 2.62 Å.", "In HSE06 some of the charge is in a band at a charge of 0, so that state is left out.", "These further numbers aren't settled. A state at a charge of 0 isn't counted, since some of the charge is in a band. If it is counted, then by HSE06's own states, at 0 and −1, (0/−1) lies 0.27 eV inside the valence band. The energy of so spread a hole depends on the cell. At its one k-point, the perfect crystal's highest filled level lies 0.57 eV below the valence-band top, and the hole gains up to 0.10 eV by exchange with itself.", "The remaining notes are on the crystal's structure and ground state.", "In r²SCAN+rVV10, a gap as narrow as this crystal's is often half the real one, or less."]}, "run_times": {"this_property": ["Our DFT code, r²SCAN single point, 2 runs (8 atoms): 9 s (54 k-points) and 15 s (256 k-points) on 4 vCPUs (Intel Xeon).", "Our DFT code, r²SCAN single point with band energies, 4 runs (8 atoms): from 9 s (5×5×5 k-mesh, bands at 4 k-points) to 16 s (108 k-points, bands at 51 k-points) on 4 vCPUs, summing to 47 s.", "Our DFT code, HSE06 single point with band energies, 2 runs (8 atoms, 5×5×5 k-mesh): 37 s (bands at 1 k-point) and 44 s (bands at 3 k-points) on 16 vCPUs (AMD EPYC).", "Our DFT code, r²SCAN DFPT permittivity and Born charges with their ground state (8 atoms, 54 k-points): 3.3 min on 4 vCPUs (Intel Xeon).", "Our DFT code, r²SCAN DFPT Γ-point phonons with their ground state (8 atoms, 54 k-points): 17 min on 4 vCPUs (Intel Xeon).", "pydefect, finite-size charge corrections, 7 runs: 2 to 3 s each on 4 vCPUs (Intel Xeon), summing to 15 s.", "Its runs, timed or not, include those on the perfect crystal, and the semilocal search for the defect's structures."]}}